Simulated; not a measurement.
{"material": "amorphous SiO₂/largely crystalline HfO₂ with an oxide layer of 75% Be and 25% Th", "family": "dipole layers between amorphous silica and largely crystalline hafnia", "design": {"dopant": "Be", "codopant": "Th", "share": 25}, "added_cations_1e14_per_cm2": {"Be": 5.44, "Th": 1.81}, "method": "Learned potentials made this structure. NEP89 quenched the two films, and PET-MAD relaxed them, and then, with every mass set to 25 u, melted the middle of the stack at 5000 K, held it at 3200 K for 4.5 ps, cooled it to 1400 K in 9 ps and then to 100 K, and relaxed it. r²SCAN at 500 eV (PAW, Γ point, dipole correction) then relaxed it for up to 12 steps, towards 0.12 eV/Å. Atoms tagged 0 stayed where the potentials put them, and those tagged 2 moved as one body. The undoped stacks' and crystalline oxides' values were calculated beforehand in the DFT code, with the same PAW files. A threshold shift is the vacuum step of a blank, which is the same stack with a layer of HfO₂, less this stack's.", "check_against_measurements": "This method missed its check: for six elements, differences between mean shifts were 0.32 V off, where 0.25 was allowed and predicting no change gives 0.44. That supports a large change's direction, and not its size. The other quantities are unchecked. No measured shift was compared for Be. No measured shift was compared for Th.", "limits": "There is no silicon channel, gate metal or fixed charge, and the layer was put at the interface by hand. The potentials have no explicit long-range electrostatics. PET-MAD's energies favour large dipoles more than r²SCAN's do, so it probably exaggerates differences between layers. The slab's free faces can set its gap. The melt's height is fixed by an assumed volume for each oxide, which the added thickness mostly repeats.", "note": "This is one small glass. Its step scatters from glass to glass by 0.6 to 1.2 V, depending on the layer, so only the mean of many is a prediction. A state's shares are as the DFT code divides it among the atoms, and another division would give other shares.", "zero_of_the_shifts": "The blank only adds HfO₂ to HfO₂, which should shift nothing, yet its vacuum step lies 0.26 ± 0.05 V from that of the stack with no layer, for an unknown cause. So the zero of these shifts is unsure by about that much, and those from the blank were mostly more negative than the measured ones. This layer's mean shift is negative from the blank and positive from the stack with no layer, so the calculation doesn't show which way it moves a threshold.", "threshold_shift_of_all_cells_V": {"mean": -0.109, "standard_error": 0.065, "cells": 127, "mean_from_the_stack_with_no_layer": 0.157}, "r2SCAN": {"vacuum_step_hafnia_less_silica_eV": 0.759, "slab_gap_eV": 3.311, "highest_filled_state_shares": {"O": 0.96, "Si": 0.0, "Hf": 0.04, "Be": 0.0, "Th": 0.0}, "lowest_empty_state_shares": {"O": 0.65, "Si": 0.32, "Hf": 0.0, "Be": 0.0, "Th": 0.02}, "threshold_shift_V": -2.252, "largest_force_left_eV_per_angstrom": 0.605, "dopants": {"Be": {"effective_coordination_number": 3.09, "oxygen_bond_angstrom": 1.559, "share_of_its_oxygens_on_Si": 0.27, "share_of_its_oxygens_on_Hf": 0.8}, "Th": {"effective_coordination_number": 4.88, "oxygen_bond_angstrom": 2.296, "share_of_its_oxygens_on_Si": 0.45, "share_of_its_oxygens_on_Hf": 0.64}}, "Si_O_Si_bridges": 43, "oxygens_on_one_Si": 9, "O_O_bonds": 0}, "HSE06_on_that_structure": {"vacuum_step_hafnia_less_silica_eV": 0.723, "slab_gap_eV": 4.282}, "structure_from_the_learned_potentials": {"cell_angstrom": [10.5, 10.5, 28.0], "elements": "O Si Si O O Si Si O O Si O O Si O O O O O Si O O O O O O O O O Si O O Si O O O Si Si O O O Si O O O Si O O Si O O Si Si Si O Si O O O O Si O O Si Si Si O Si Si O O O O Hf Hf O Hf Hf O O O Hf Hf O O O O O O O O O O Hf O O O Hf Hf Hf O O O O O O Hf O Hf O O O O O O O O O Hf Hf Hf O O O Hf O O O Hf O O Hf Hf Hf O O Hf O O Hf O O Hf O Hf O O O Be O O O O Th Th O O Be O Be Be Be Be", "tags": "100010111110100100110000101010101110111100001000010111000110101000100110121112112212122212122221121221112221121211222221211111121211212222111122111111111111111111", "positions_angstrom": [[0.052, 0.09, 9.929], [2.773, 7.508, 6.025], [5.548, 6.995, 6.829], [3.584, 1.217, 7.77], [1.975, 1.934, 9.628], [3.217, 6.475, 8.536], [9.12, 5.806, 10.2], [2.437, 4.046, 11.896], [3.728, 10.495, 10.095], [4.412, 10.067, 11.516], [9.844, 2.455, 9.765], [2.497, 7.604, 7.625], [1.442, 3.154, 12.91], [8.548, 8.969, 5.867], [0.393, 4.509, 6.604], [4.83, 8.529, 11.382], [6.854, 7.806, 7.341], [10.115, 5.268, 8.967], [3.466, 1.383, 9.343], [1.656, 6.614, 11.896], [9.142, 8.653, 8.438], [6.147, 5.694, 6.068], [2.276, 0.732, 5.638], [8.913, 0.657, 7.404], [8.716, 4.436, 11.071], [10.33, 0.14, 5.26], [0.746, 2.009, 11.908], [8.212, 4.478, 7.311], [0.591, 1.565, 10.358], [4.796, 1.503, 5.488], [7.757, 6.439, 9.658], [2.027, 4.667, 6.558], [3.385, 6.19, 10.16], [8.137, 9.591, 12.007], [4.644, 2.389, 9.816], [0.05, 9.358, 8.858], [5.791, 3.416, 9.428], [2.122, 2.341, 14.152], [3.258, 10.334, 12.631], [0.934, 9.027, 12.1], [6.69, 4.342, 6.768], [7.545, 0.778, 5.144], [4.416, 7.71, 5.873], [2.776, 3.269, 6.148], [7.378, 0.327, 11.385], [5.593, 3.934, 7.911], [2.401, 5.958, 5.59], [9.656, 5.201, 7.419], [9.346, 6.672, 6.808], [8.02, 1.852, 11.69], [8.824, 0.057, 5.872], [2.859, 5.604, 11.664], [1.922, 9.634, 13.277], [0.873, 8.18, 9.671], [1.202, 10.078, 5.965], [2.55, 5.073, 8.046], [4.798, 6.534, 8.19], [7.075, 6.308, 12.83], [5.932, 4.481, 10.572], [6.364, 1.635, 5.901], [7.422, 2.684, 9.314], [6.475, 1.238, 7.483], [8.555, 2.918, 10.615], [3.366, 1.736, 6.255], [7.773, 1.135, 8.467], [0.888, 9.844, 7.556], [0.677, 7.711, 11.225], [8.456, 7.984, 7.133], [6.737, 3.186, 5.656], [9.781, 6.873, 11.215], [7.567, 0.189, 9.726], [1.851, 8.677, 5.372], [4.444, 4.651, 18.537], [4.581, 2.225, 22.43], [1.893, 1.081, 16.38], [8.21, 5.361, 18.524], [1.128, 0.088, 18.082], [2.83, 1.077, 22.854], [9.872, 10.018, 19.158], [5.108, 3.815, 16.843], [2.827, 10.143, 21.327], [6.333, 10.141, 21.325], [6.36, 4.894, 19.184], [4.58, 3.478, 20.848], [2.651, 5.048, 19.279], [6.332, 8.768, 22.795], [9.83, 8.767, 22.806], [8.091, 8.73, 20.844], [2.859, 9.89, 18.998], [2.828, 6.329, 22.856], [8.362, 4.315, 16.854], [4.58, 0.754, 21.039], [9.828, 4.888, 21.331], [8.08, 6.006, 21.036], [6.331, 1.076, 22.853], [4.808, 1.248, 15.565], [8.178, 9.124, 18.63], [4.58, 7.476, 22.427], [7.89, 6.948, 14.625], [1.072, 8.73, 20.844], [8.082, 3.48, 20.846], [2.132, 6.715, 16.01], [6.244, 9.583, 19.2], [9.785, 6.332, 15.466], [1.079, 0.757, 21.038], [2.827, 4.889, 21.334], [4.579, 6.003, 21.04], [1.189, 3.692, 18.611], [5.751, 4.05, 13.813], [6.332, 3.518, 22.801], [4.792, 9.181, 16.747], [8.082, 0.757, 21.035], [0.464, 9.129, 16.855], [3.38, 4.598, 15.006], [1.079, 3.479, 20.851], [2.826, 8.769, 22.795], [6.33, 6.328, 22.854], [8.082, 2.224, 22.429], [6.33, 4.89, 21.33], [6.436, 10.475, 15.572], [4.581, 8.728, 20.844], [8.261, 7.24, 18.082], [1.104, 4.281, 16.526], [3.358, 2.46, 15.976], [7.655, 10.025, 16.997], [0.504, 1.911, 18.499], [9.988, 4.827, 19.163], [8.082, 7.476, 22.426], [6.424, 8.518, 14.709], [9.826, 3.516, 22.805], [9.942, 4.203, 15.296], [6.687, 3.838, 15.689], [1.077, 7.477, 22.428], [3.092, 3.043, 17.933], [9.827, 6.324, 22.856], [9.83, 10.138, 21.329], [9.83, 1.073, 22.856], [1.078, 6.004, 21.04], [4.499, 8.723, 18.686], [4.155, 5.806, 12.63], [0.419, 4.219, 13.546], [0.596, 7.982, 15.344], [2.83, 3.518, 22.806], [1.079, 2.223, 22.433], [0.897, 10.443, 14.191], [6.364, 6.08, 15.711], [7.367, 2.001, 15.718], [6.999, 4.79, 13.261], [2.398, 8.402, 14.235], [9.308, 8.38, 14.178], [8.077, 0.237, 14.303], [8.153, 4.606, 14.265], [4.431, 7.352, 15.576], [5.942, 6.718, 10.944], [5.788, 0.429, 11.751], [10.037, 2.122, 15.185], [4.348, 4.68, 13.783], [4.434, 6.766, 17.934], [8.648, 9.594, 13.474], [2.169, 5.216, 15.807], [0.986, 1.278, 15.014], [8.661, 1.446, 15.05]]}, "structure_after_r2SCAN": {"cell_angstrom": [10.5, 10.5, 28.0], "elements": "O Si Si O O Si Si O O Si O O Si O O O O O Si O O O O O O O O O Si O O Si O O O Si Si O O O Si O O O Si O O Si O O Si Si Si O Si O O O O Si O O Si Si Si O Si Si O O O O Hf Hf O Hf Hf O O O Hf Hf O O O O O O O O O O Hf O O O Hf Hf Hf O O O O O O Hf O Hf O O O O O O O O O Hf Hf Hf O O O Hf O O O Hf O O Hf Hf Hf O O Hf O O Hf O O Hf O Hf O O O Be O O O O Th Th O O Be O Be Be Be Be", "tags": "100010111110100100110000101010101110111100001000010111000110101000100110121112112212122212122221121221112221121211222221211111121211212222111122111111111111111111", "positions_angstrom": [[0.052, 0.082, 9.917], [2.773, 7.508, 6.025], [5.548, 6.995, 6.829], [3.584, 1.217, 7.77], [1.872, 1.997, 9.495], [3.217, 6.475, 8.536], [9.092, 5.766, 10.187], [2.424, 4.051, 11.81], [3.634, 10.583, 10.091], [4.338, 10.099, 11.483], [9.68, 2.362, 9.595], [2.497, 7.604, 7.625], [1.353, 3.216, 12.795], [8.548, 8.969, 5.867], [0.393, 4.509, 6.604], [4.724, 8.561, 11.278], [6.854, 7.806, 7.341], [10.115, 5.268, 8.967], [3.389, 1.457, 9.328], [1.613, 6.578, 11.856], [9.142, 8.653, 8.438], [6.147, 5.694, 6.068], [2.276, 0.732, 5.638], [8.913, 0.657, 7.404], [8.719, 4.376, 11.037], [10.33, 0.14, 5.26], [0.589, 2.155, 11.749], [8.212, 4.478, 7.311], [0.504, 1.604, 10.242], [4.796, 1.503, 5.488], [7.743, 6.388, 9.609], [2.027, 4.667, 6.558], [3.366, 6.208, 10.138], [8.027, 9.425, 11.86], [4.521, 2.495, 9.815], [0.05, 9.358, 8.858], [5.739, 3.451, 9.446], [2.002, 2.319, 13.967], [3.208, 10.343, 12.613], [0.926, 9.003, 12.005], [6.69, 4.342, 6.768], [7.545, 0.778, 5.144], [4.416, 7.71, 5.873], [2.776, 3.269, 6.148], [7.332, 0.266, 11.372], [5.593, 3.934, 7.911], [2.401, 5.958, 5.59], [9.656, 5.201, 7.419], [9.346, 6.672, 6.808], [8.018, 1.775, 11.66], [8.824, 0.057, 5.872], [2.844, 5.612, 11.623], [1.843, 9.647, 13.216], [0.854, 8.142, 9.623], [1.202, 10.078, 5.965], [2.55, 5.073, 8.046], [4.798, 6.534, 8.19], [7.058, 6.309, 12.767], [5.896, 4.539, 10.559], [6.364, 1.635, 5.901], [7.319, 2.678, 9.34], [6.475, 1.238, 7.483], [8.494, 2.867, 10.59], [3.366, 1.736, 6.255], [7.773, 1.135, 8.467], [0.888, 9.844, 7.556], [0.647, 7.677, 11.181], [8.456, 7.984, 7.133], [6.737, 3.186, 5.656], [9.752, 6.845, 11.181], [7.508, 0.17, 9.695], [1.851, 8.677, 5.372], [4.355, 3.97, 18.538], [4.525, 2.319, 22.141], [1.747, 1.038, 16.15], [8.082, 5.397, 18.273], [0.993, 0.158, 17.87], [2.774, 1.17, 22.566], [9.765, 10.08, 18.896], [4.949, 3.532, 16.678], [2.772, 10.236, 21.038], [6.277, 10.235, 21.036], [6.227, 4.89, 18.88], [4.524, 3.572, 20.56], [2.74, 4.974, 18.921], [6.277, 8.862, 22.506], [9.775, 8.861, 22.518], [8.035, 8.824, 20.555], [2.746, 10.139, 18.788], [2.772, 6.423, 22.567], [8.236, 4.235, 16.694], [4.525, 0.847, 20.751], [9.772, 4.981, 21.042], [8.024, 6.1, 20.747], [6.275, 1.17, 22.564], [4.688, 1.3, 15.171], [8.098, 9.178, 18.346], [4.524, 7.569, 22.138], [7.818, 6.907, 14.644], [1.016, 8.823, 20.555], [8.027, 3.574, 20.558], [2.067, 6.606, 15.798], [6.246, 9.841, 18.932], [9.71, 6.256, 15.467], [1.023, 0.851, 20.749], [2.771, 4.983, 21.045], [4.523, 6.097, 20.752], [1.054, 3.683, 18.388], [5.72, 4.027, 13.619], [6.276, 3.611, 22.513], [4.767, 9.481, 16.406], [8.026, 0.85, 20.746], [0.455, 9.054, 16.723], [3.336, 4.487, 14.817], [1.023, 3.572, 20.562], [2.77, 8.863, 22.506], [6.274, 6.422, 22.565], [8.026, 2.317, 22.14], [6.274, 4.984, 21.042], [6.339, 10.498, 15.332], [4.525, 8.822, 20.555], [8.058, 7.277, 17.744], [1.122, 4.157, 16.31], [3.246, 2.395, 15.774], [7.636, 10.088, 16.707], [0.242, 1.992, 18.19], [9.909, 4.904, 18.875], [8.026, 7.569, 22.138], [6.42, 8.443, 14.596], [9.77, 3.609, 22.516], [9.852, 4.154, 15.186], [6.553, 3.772, 15.535], [1.021, 7.57, 22.139], [2.963, 2.646, 17.905], [9.771, 6.418, 22.567], [9.774, 10.231, 21.04], [9.774, 1.166, 22.567], [1.022, 6.098, 20.751], [4.45, 9.124, 18.401], [4.128, 5.845, 12.58], [0.37, 4.304, 13.441], [0.53, 7.873, 15.246], [2.774, 3.612, 22.517], [1.023, 2.316, 22.144], [0.742, 10.484, 13.978], [6.236, 5.961, 15.611], [7.276, 1.965, 15.44], [6.97, 4.793, 13.157], [2.314, 8.44, 14.186], [9.258, 8.278, 14.06], [8.004, 0.186, 14.022], [8.107, 4.565, 14.141], [4.348, 7.411, 15.549], [5.953, 6.792, 10.948], [5.738, 0.421, 11.726], [9.924, 2.106, 14.974], [4.333, 4.664, 13.656], [4.326, 7.336, 17.709], [8.591, 9.472, 13.331], [2.139, 5.124, 15.594], [0.852, 1.283, 14.815], [8.571, 1.387, 14.803]]}, "run_times": ["melt and quench of 2 cells with the learned potential PET-MAD, 64 runs (162 atoms): 2,350 to 7,315 s each on 4 vCPUs (AMD EPYC, Intel Xeon).", "r²SCAN relaxation, 128 runs (162 atoms): 141 to 1,270 s each on 16 vCPUs (AMD EPYC, Intel Xeon).", "HSE06 single point, 4 runs (162 atoms): 645 to 1,052 s each on 16 vCPUs (AMD EPYC, Intel Xeon)."]}